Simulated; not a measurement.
{"formula": "Cd3BeS4", "space_group": "I-42m", "property": "point defect", "of": {"defect": "interstitial H"}, "method": {"name": "HSE06 supercell at one k-point, with the atoms held where r²SCAN left them after a search in PBEsol, and corrected for its size", "program": "VASP 6.6.1, with our DFT code for the band gap and the permittivities, and pydefect 0.10.1 for the correction", "known_error": "Hydrogen's levels were 0.09 eV from measured ones on average in eight semiconductors."}, "notes": ["Charges from +1 to −1 were calculated, in a supercell of 48 atoms whose images lie 10.5 Å apart. There, at one mean-value k-point, away from Γ, VASP relaxed ten defect structures with PBEsol, and then, with r²SCAN, the best at each charge that the defect held. A relaxation stops, often at its first step in the second functional, once it is predicted to gain under 4 meV more in the first or 8 meV in the second, and that gain is counted. One that runs out of steps may have up to 50 meV left. The size correction (after Kumagai and Oba) uses a static permittivity of 8.9 to 9.2 by axis.", "Only its likeliest places were calculated, so a lower one may have been missed. Only the nearest neighbours are listed, so longer bonds may be left out.", "The remaining notes are on the crystal's structure and ground state.", "The gap in r²SCAN is typically 20 to 30% too narrow, by our tests."], "caution": "Some of these results are doubtful; see the notes after them.", "structure": {"cell": {"a": 5.634, "c": 11.119}, "sites": [["Cd", "2a", 0, 0, 0], ["Cd", "4d", 0, 0.5, 0.25], ["Be", "2b", 0, 0, 0.5], ["S", "8i", 0.2186, 0.2186, 0.3887]], "relaxed_in": "r²SCAN", "starting_structure": "a calculated one from the Alexandria database"}, "values": {"host_band_gap_eV": 2.71, "stable_charges": [1, -1], "transition_levels": [{"charges": "+1/-1", "above_valence_band_eV": 2.21, "below_conduction_band_eV": 0.5}]}, "ground_state": {"method": "r²SCAN", "program": "our DFT code", "energy_above_hull_meV_per_atom": 32, "magnetic_order": "none"}, "notes_on_the_results": {"notes": ["VASP then ran HSE06 on three of the defect's structures and on the perfect cell, with the atoms held. Those are the states that were stable in r²SCAN or might become so, and the hybrid hasn't tested any other charge. The valence-band top is the perfect cell's highest level, moved by r²SCAN's step from its k-point to the true top, and the gap of 2.7 eV is HSE06's by our DFT code.", "As the Fermi level rises through the gap, the defect's charge goes from +1 to −1. (+1/−1) lies 2.21 eV above the valence-band top and 0.50 eV below the conduction-band bottom. It takes more than one electron at once (negative U), and there the charge 0 lies 0.46 eV higher by a hydrogen-like estimate.", "Counting from the valence-band top, the study from r²SCAN's energies, in the same gap, has (+1/−1) at 2.11 eV.", "At a charge of +1, it has 1 S at 1.33 Å. At a charge of −1, it has 3 Cd at 1.96 to 2.08 Å.", "HSE06 often makes so wide a gap too narrow, by a few tenths of an eV or, in the widest, by over 2 eV, so levels may lie further from one edge or both than is given, and one just inside the true gap may be missed."]}, "run_times": {"this_property": ["Our DFT code, r²SCAN single point (8 atoms, 75 k-points): 5 s on 4 vCPUs (AMD EPYC 9R45).", "Our DFT code, HSE06 single point with band energies (8 atoms, 75 k-points, bands at 2 k-points): 43 s on 16 vCPUs (Intel Xeon).", "Our DFT code, r²SCAN single point with band energies (8 atoms, 5×5×5 k-mesh, bands at 4 k-points): 8 s on 4 vCPUs (Intel Xeon Platinum 8175M).", "Our DFT code, r²SCAN DFPT Γ-point phonons, permittivity and Born charges with their ground state (8 atoms, 5×5×5 k-mesh, further k-points of its own for the field's response): 28 s on 16 vCPUs (AMD EPYC).", "pydefect, finite-size charge corrections, 12 runs: 2 to 3 s each on 4 vCPUs, summing to 33 s.", "Its runs, timed or not, include those on the perfect crystal, and the semilocal search for the defect's structures."]}}